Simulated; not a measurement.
{"material": "amorphous Si₂₅Sb₁₅Se₆₀", "nominal_atomic_percent": {"Sb": 15.0, "Se": 60.0, "Si": 25.0}, "how_its_cells_were_made": "A learned potential (a NEP) cooled 6 melts of about 100 atoms (starting temperature 1200 K) at 0.7 K/ps, under 0.3 GPa, and another, PET-MAD, annealed them. VASP, in r²SCAN+rVV10 without spin, then relaxed each glass's atoms and volume at 0 K. The melts were cooled under a load, which was chosen to bring six trial glasses near their measured densities. So fast a quench leaves more disorder than a real glass has, and the composition may really crystallise or unmix.", "cell": "Number 2 of 6. One cell's values scatter about the glass's.", "atoms_in_the_cell": {"Sb": 16, "Se": 62, "Si": 26}, "structure": {"method": "A learned potential's quench, last relaxed in r²SCAN+rVV10 by our DFT code.", "cubic_cell_side_angstrom": 14.699, "positions_angstrom": {"Sb": [[12.78, 12.32, 10.28], [8.88, 5.81, 5.28], [14.52, 8.77, 7.62], [4.17, 9.87, 7.27], [7.26, 7.1, 7.35], [1.12, 1.11, 11.14], [7.97, 12.28, 4.69], [14.31, 4.68, 14.61], [8.39, 0.94, 7.77], [0.3, 12.61, 8.36], [5.74, 1.08, 6.57], [8.15, 12.77, 7.65], [0.34, 11.86, 12.1], [4.37, 8.58, 4.64], [6.82, 8.48, 13.53], [6.9, 11.17, 12.32]], "Se": [[1.21, 8.47, 5.03], [8.19, 5.47, 1.16], [3.81, 14.3, 13.55], [3.83, 11.39, 1.57], [7.29, 0.18, 12.06], [12.01, 0.0, 2.06], [2.01, 8.24, 0.17], [1.16, 5.46, 8.54], [14.23, 3.93, 11.2], [1.81, 5.84, 2.95], [10.5, 13.89, 13.67], [0.21, 11.45, 2.73], [12.34, 2.11, 13.6], [10.86, 2.37, 4.79], [9.32, 4.4, 7.45], [4.92, 14.6, 8.82], [11.4, 6.01, 10.01], [2.55, 12.06, 5.21], [9.31, 7.89, 13.15], [8.75, 11.07, 0.37], [14.33, 2.52, 3.52], [11.8, 5.91, 14.32], [10.46, 11.79, 4.25], [3.45, 9.52, 12.14], [6.32, 7.14, 11.37], [4.55, 6.16, 5.58], [7.28, 3.79, 4.75], [3.96, 7.75, 8.74], [14.34, 13.59, 13.89], [11.99, 10.31, 14.01], [13.65, 10.88, 6.27], [4.2, 3.16, 3.21], [8.01, 0.05, 3.95], [13.72, 8.17, 1.96], [4.45, 3.17, 7.5], [9.05, 3.75, 12.63], [2.93, 5.68, 11.97], [10.25, 8.33, 2.19], [11.84, 6.96, 6.63], [5.98, 2.76, 14.06], [5.92, 10.68, 9.95], [12.75, 3.27, 7.63], [9.32, 11.2, 11.35], [6.59, 3.32, 10.1], [9.04, 8.78, 8.45], [13.22, 14.2, 5.48], [1.93, 3.09, 0.31], [12.78, 0.24, 10.72], [6.61, 9.34, 6.1], [12.54, 9.38, 9.45], [6.53, 8.22, 2.55], [0.93, 1.61, 8.59], [3.49, 2.34, 11.32], [1.44, 10.36, 8.98], [10.73, 12.62, 7.81], [1.95, 13.33, 10.54], [6.38, 14.11, 1.16], [9.24, 1.86, 1.25], [4.56, 5.66, 0.38], [11.89, 5.24, 3.29], [2.59, 14.57, 2.36], [0.09, 7.66, 11.62]], "Si": [[12.52, 14.63, 12.95], [8.23, 3.5, 0.07], [4.72, 2.06, 9.46], [9.59, 0.6, 5.5], [5.93, 0.38, 13.87], [0.75, 10.63, 4.81], [6.11, 6.14, 1.98], [5.51, 4.9, 3.88], [2.13, 7.72, 12.68], [13.01, 3.7, 2.01], [11.56, 2.02, 1.06], [11.43, 5.11, 7.94], [14.57, 3.6, 8.95], [11.91, 6.82, 1.65], [0.61, 6.73, 1.21], [3.07, 4.43, 1.65], [10.25, 11.66, 13.39], [7.25, 2.48, 12.06], [2.27, 12.39, 2.96], [4.14, 13.58, 1.01], [11.04, 13.46, 5.71], [12.6, 1.12, 3.97], [4.93, 8.72, 10.56], [11.08, 7.87, 8.65], [10.1, 9.21, 0.11], [0.96, 5.71, 10.83]]}}, "density": {"method": "The volume that VASP's r²SCAN+rVV10 gave after the learned potential's quench.", "known_error": "It was about 4% under the measured density in 32 chalcogenide glasses and films.", "g_per_cm3": 3.96}, "thermal_conductivity": {"method": "Calculated by the harmonic theory of Allen and Feldman, in r²SCAN+rVV10 without spin, by our plane-wave PAW DFT code. That relaxed the cell's atoms again at its volume, to 0.003 eV/Å, and found its force constants by perturbation theory, at 300 eV and Γ. They were interpolated to 4×4×4 wavevectors, with the long-ranged forces of the Born charges. A mode's diffusivity sums its couplings to the others by the heat flux, and we gave that sum's delta function a Gaussian's standard deviation of 0.44 meV, which is four spacings of the lower half of the modes. The modes have Bose–Einstein statistics, and the structure is frozen at every temperature. Anharmonicity, the long free paths of sound waves, any electrons' heat and a film's interfaces are left out.", "known_error": "It usually reads low, and it failed its check on changes. For about 35 chalcogenide glasses and films at room temperature, it gave a median of about 0.75 of the measured value, and 0.6 to 1.15 for eight in ten. Most bulk selenides read about 0.7, as did Ge₂Sb₂Te₅, the best-measured film, while one laboratory's films and two Te-rich glasses mostly read high. It followed the changes among bulk Ge–Ga–Se glasses, but among like tellurides it did worse than assuming none. Other temperatures are unchecked, and many such glasses soften or crystallise below 600 K.", "at_300_k_w_per_m_k": 0.138, "along_x_y_and_z_at_300_k_w_per_m_k": [0.159, 0.128, 0.128], "by_temperature_w_per_m_k": {"100 K": 0.118, "150 K": 0.127, "200 K": 0.133, "250 K": 0.136, "300 K": 0.138, "400 K": 0.14, "500 K": 0.142, "600 K": 0.142}}, "dielectric_response": {"method": "Perturbation theory in r²SCAN+rVV10 by our DFT code, on one shifted k-point, with the ions' part from the harmonic modes at Γ. One soft mode can dominate that part in a cell.", "known_error": "These weren't checked against measurements, and defect levels in a quenched cell's gap can inflate them. In 99 chalcogenide cells the electronic constant was a median 6% above that of a method in VASP, and the static one 9%.", "electronic_dielectric_constant": 6.43, "static_dielectric_constant": 12.6, "mean_born_charges_e": {"Sb": 1.78, "Se": -1.39, "Si": 2.21}}, "run_times": ["r²SCAN+rVV10 relaxation, perturbation theory with a field and Allen–Feldman sums in our DFT code (104 atoms): 1,006 s on 16 vCPUs (AMD EPYC)."]}